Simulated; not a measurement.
{"formula": "Mg3CrRh4", "space_group": "P4/mmm", "property": "Bader charges", "method": {"name": "r²SCAN, with Bader's analysis of the density", "program": "our DFT code", "known_error": "In our tests on over 100 crystals, our DFT code's and VASP's mean charges of an element differed by 0.01 e in the median, and by about 0.3 e at most, in perchlorates, where our DFT code's match a calculation with all the electrons."}, "notes": ["A Bader charge is not an oxidation state: in a salt it's usually smaller, and in an alloy it also counts how the atoms share the space.", "Our own script averages the atoms' charges, and gives any maximum of the density on a bond between two like atoms of a non-metal or metalloid to those atoms.", "Electrons between the atoms, as in an electride, count as an atom's unless the density has a maximum there.", "The remaining notes are on the crystal's structure and ground state.", "r²SCAN puts the magnetic metals Cr, Fe and Co too low in energy beside many of their compounds, so one that has been made can seem unstable, most of all where that element is among its competing phases.", "r²SCAN can give a metal moments that are too large, or that the real one lacks, and can choose the wrong order."], "structure": {"cell": {"a": 4.318, "c": 6.154}, "sites": [["Mg", "1a", 0, 0, 0], ["Mg", "1b", 0, 0, 0.5], ["Mg", "1c", 0.5, 0.5, 0], ["Cr", "1d", 0.5, 0.5, 0.5], ["Rh", "4i", 0, 0.5, 0.2584]], "relaxed_in": "r²SCAN", "starting_structure": "a guess, made by putting other elements into another crystal's structure, and relaxing or resizing it with learned potentials"}, "values": {"mean_charges_e": {"Mg": 1.59, "Cr": 0.9, "Rh": -1.41}, "mean_basin_volumes_Å3": {"Mg": 5.0, "Cr": 10.7, "Rh": 22.3}}, "ground_state": {"method": "r²SCAN", "program": "our DFT code", "energy_above_hull_meV_per_atom": 6, "magnetic_order": "antiferromagnetic"}, "notes_on_the_results": {"notes": ["The remaining notes are on the crystal's structure and ground state.", "The crystal lies 6 meV per atom above another structure of this formula, one from our own calculations in space group P4/mmm too but with its atoms arranged differently."]}, "run_times": {"this_property": ["Our DFT code, r²SCAN single point with Bader charges (16 atoms, 392 k-points, spin-polarised): 30 s on 16 vCPUs (AMD EPYC)."]}}